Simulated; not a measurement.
{"formula": "Mg6CuGa", "space_group": "I4/mmm", "property": "orbital make-up of the electronic states", "method": {"name": "r²SCAN, with Löwdin's projections of the states", "program": "our DFT code", "known_error": "In our tests on 61 crystals, our DFT code and VASP agreed within 0.05 eV on a centre and 1 point on a share nine times in ten, but another choice of orbitals often changes a share by 10 to 60% of itself, and typically moves a centre by 0.1 eV, or by 0.3 for an early metal's d and 0.7 for a metal's p."}, "notes": ["Our DFT code projects the states on free atoms' orbitals, made orthogonal by Löwdin's method, and our own script averages over energy, so counts and shares are approximate.", "A shell's centre is the mean energy of the middle 80% of its filled states, over all its element's atoms, and its marks are the means around their 10% and 90% points. Its count includes its share of the bonds, so a formally empty shell has one too.", "Energies are from the Fermi level, and states are counted down to −12 eV, or −17 for Ga 4s and Ga 4p. A shell may have gaps between its marks, so its centre is a mean and needn't be a level. Weight in a distant band can pull a mark far out, and the centre too.", "Densities of states are of both spins, and are converged to about 5%, except beside narrow peaks and in dips. Those at the Fermi level are averaged over about 0.1 eV, so beside a steep edge they take in its tail."], "caution": "Some of these results are doubtful; see the notes after them.", "structure": {"cell": {"a": 4.459, "c": 15.824}, "sites": [["Mg", "4e", 0, 0, 0.2487], ["Mg", "8g", 0, 0.5, 0.1065], ["Cu", "2a", 0, 0, 0], ["Ga", "2b", 0, 0, 0.5]], "relaxed_in": "r²SCAN", "starting_structure": "a calculated one from the Alexandria database"}, "values": {"filled_shells": {"Cu 3d": {"electrons_per_atom": 9.8, "centre_eV": -3.21, "lower_mark_eV": -3.7, "upper_mark_eV": -2.6}, "Ga 4s": {"electrons_per_atom": 1.7, "centre_eV": -6.45, "lower_mark_eV": -8.6, "upper_mark_eV": -1.9}, "Ga 4p": {"electrons_per_atom": 3.7, "centre_eV": -2.87, "lower_mark_eV": -5.5, "upper_mark_eV": -0.7}}, "states_at_the_fermi_level_per_eV_per_atom": 0.34, "mean_states_per_eV_per_atom_in_ranges_from_the_fermi_level": {"−1.5 to 0 eV": 0.34, "−0.3 to 0 eV": 0.35, "0 to 0.3 eV": 0.34, "0 to 1.5 eV": 0.39}, "shares_at_the_fermi_level_percent": {"Ga 4p": 17, "Cu 3d": 3, "Ga 4s": 2, "the rest": 78}, "states_at_the_fermi_level_per_eV_per_atom_of_its_element": {"Cu 3d": 0.073, "Ga 4s": 0.065, "Ga 4p": 0.46}}, "ground_state": {"method": "r²SCAN", "program": "our DFT code", "energy_above_hull_meV_per_atom": 71, "magnetic_order": "none"}, "notes_on_the_results": {"notes": ["Within 1.5 eV of the Fermi level the density of states, per eV and atom and averaged over about 0.1 eV, is highest (0.48) at +1.15 eV. Within 1.5 eV of the Fermi level it is lowest (0.30) at −0.65 eV.", "The rest of the states lies in shells that aren't named, such as most elements' outer s, or in no orbital, as between the atoms. At the Fermi level it is so large that the named shells are a poor description. Most metals' empty p shells aren't projected on, so their neighbours' counts and shares take in part of that weight."]}, "run_times": {"this_property": ["Our DFT code, r²SCAN single point with density of states (8 atoms, 8×8×8 k-mesh, 15×15×15 k-mesh for the density of states): 15 s on 16 vCPUs (AMD EPYC)."]}}